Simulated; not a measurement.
{"formula": "K2UPu2Se6", "space_group": "C2/m", "property": "relaxed structure and formation energy", "method": {"name": "r²SCAN+rVV10", "program": "dft", "known_error": "On compounds of Pa to Cm in our tests, with or without rVV10, it missed over 50 measured formation enthalpies by 0.07 to 0.08 eV per atom and 147 volumes by 2.2% on average."}, "notes": ["A learned potential took the relaxation's first steps, and DFT finished it. No distortion of lower symmetry was looked for, except any that an order of spins or orbitals brings, so the crystal may be unstable against one.", "The values with spin–orbit coupling rest on a further run, with no atom moved and the spins started along c. All the others leave it out. With Pa to Cm we haven't tested the coupling's effect on the formation energy against measurement, and it can differ much between functionals and between programs.", "The hull is built from a list of measured and predicted phases of these elements, in the same method. Most of those were relaxed by a learned potential and then loosely by DFT, which in a few left the potential's cell as it was.", "In our tests the cohesive energies of Th to Cm missed by up to 1 eV per atom.", "The density takes Pu's mass number as 244.", "A label such as Se1 counts that element's sites, in the structure's order.", "The formation energy is relative to bcc K, α-U, distorted δ-Pu (not its usual form, antiferromagnetic in r²SCAN+rVV10, unlike the real metal) and trigonal Se.", "Our list of phases has no other structure of this formula, so none was compared.", "A partly filled 5f shell has several states in r²SCAN, and a calculation can end in one that is up to 0.1 eV per atom above the lowest, with another gap and another ranking of the magnetic orders.", "The moments on uranium and plutonium are the spins alone, without the orbital moment, which opposes the spin and is usually as large or larger. The real moments on uranium and plutonium, and their order, may be quite different, or they may vanish. With five 5f electrons plutonium's real moment is about 1 μB at most, and with six it is zero, so a larger spin here doesn't mean a larger real moment.", "Uranium and plutonium have no stable isotopes, so this crystal is radioactive.", "Its two gaps alone don't show whether spin–orbit coupling has inverted the bands.", "r²SCAN+rVV10 can choose the wrong magnetic order, or give one to a crystal that really has none."], "caution": "Some of these results are doubtful; see the notes after them.", "structure": {"cell": {"a": 7.361, "b": 12.685, "c": 7.985, "beta": 108.02}, "sites": [["K", "4g", 0, 0.1688, 0], ["U", "2c", 0, 0, 0.5], ["Pu", "4h", 0, 0.333, 0.5], ["Se", "4i", 0.2543, 0, 0.2966], ["Se", "8j", 0.2317, 0.1643, 0.7052]], "relaxed_in": "r²SCAN+rVV10", "before_relaxation": {"source": "a calculated one from the Alexandria database", "space_group": "C2/m", "cell": {"a": 7.317, "b": 12.613, "c": 8.168, "beta": 107.52}, "sites": [["K", "4g", 0, 0.1687, 0], ["U", "2c", 0, 0, 0.5], ["Pu", "4h", 0, 0.3338, 0.5], ["Se", "4i", 0.2561, 0, 0.3006], ["Se", "8j", 0.2294, 0.1628, 0.6995]]}}, "values": {"formation_energy_eV_per_atom": -1.739, "energy_above_hull_meV_per_atom": 18, "cohesive_energy_eV_per_atom": 4.6, "band_gap_eV": 0.34, "gap_is_direct": false, "least_direct_gap_eV": 0.43, "density_g_per_cm3": 5.99, "volume_Å3_per_atom": 32.23, "magnetic_order": "ferromagnetic", "kind_of_order_is_decided_in_this_method": false, "net_moment_μB_per_formula_unit": 12.0, "formation_energy_with_spin_orbit_eV_per_atom": -1.725, "band_gap_with_spin_orbit_eV": 0.31, "dimensions_of_bonding": 3, "is_polar": false, "nearest_neighbours_Å": {"U–Se": 2.83, "Pu–Se": 2.91, "K–Se": 3.31}, "neighbours": {"K": "6 Se (4 at 3.31 and 2 at 3.32 Å) [KSe₆ octahedron, angles 77 to 101°]", "U": "6 Se (2 at 2.83 and 4 at 2.87 Å) [USe₆ octahedron, angles 87 to 93°]", "Pu": "6 Se (2 at 2.91 and 4 at 2.93 Å) [PuSe₆ octahedron, angles 84 to 95°]", "Se1": "1 U at 2.83 Å, 2 Pu at 2.93 Å and 2 K at 3.31 Å", "Se2": "1 U at 2.87 Å, 2 Pu at 2.91 and 2.93 Å and 2 K at 3.31 and 3.32 Å"}, "lowest_mixture_of_other_formulas": [{"formula": "KPuSe2", "space_group": "R-3m", "share_of_atoms": 0.364, "formation_energy_eV_per_atom": -1.837, "structure_is_from": "Alexandria"}, {"formula": "UPu2Se5", "space_group": "Pnma", "share_of_atoms": 0.364, "formation_energy_eV_per_atom": -1.79, "structure_is_by_analogy": true}, {"formula": "K2USe3", "space_group": "C2/m", "share_of_atoms": 0.273, "formation_energy_eV_per_atom": -1.606, "structure_is_by_analogy": true}], "energy_above_that_mixture_meV_per_atom": 18}, "notes_on_the_results": {"notes": ["Through its 6 Se, U shares edges with 6 Pu. Through its 6 Se, Pu shares edges with 3 U and 3 Pu. That count leaves out K.", "The magnetic order is undecided, since the states that were compared may fill their orbitals differently.", "An earlier run with moments ended about 17 meV per atom below the ground state that is given, in a state of the electrons that the final runs didn't find again. So the crystal's energy is probably too high by about that, and the differences between its magnetic orders are in doubt.", "The band gap is indirect, from a point near k = (0.68, 0, −0.37) to the zone-boundary point k = (0, 1, 0.5). At their nearest, the two edges' k-points lie 0.27 Å⁻¹ apart. Both edges of the gap belong to the majority spin. The least direct gap within one spin lies at a point near k = (0.7, 0, −0.51). r²SCAN puts the filled 5f levels of uranium and plutonium too high and the empty ones too low, so the real gap may be much wider than r²SCAN's. Here k is in the reciprocal axes of the conventional cell."]}, "run_times": {"relaxation_and_ground_state": ["The learned potential PET-OMat, first guess at the structure, which DFT may not use (11 atoms): 6 s on 4 vCPUs (AMD EPYC).", "r²SCAN+rVV10 single point (11 atoms, 24 k-points, spin-polarised): 8.7 min on 4 vCPUs (Intel Xeon).", "r²SCAN+rVV10 single point, 20 runs (spin-polarised): from 37 s (11 atoms, 4×4×4 k-mesh, light settings) to 11 min (22 atoms, 32 k-points, light settings) on 16 vCPUs, summing to 78 min.", "r²SCAN+rVV10 relaxation, 5 runs (spin-polarised): from 3.1 min (22 atoms, 32 k-points, 2 steps) to 16 min (22 atoms, 32 k-points, 5 steps) on 16 vCPUs, summing to 33 min.", "r²SCAN+rVV10 relaxation (22 atoms, 32 k-points, spin-polarised, 2 steps): 9.4 min on 32 vCPUs (Intel Xeon).", "r²SCAN+rVV10 single point with band energies, 3 runs (11 atoms, spin-polarised): from 2.7 min (108 k-points, bands at 137 k-points) to 5.8 min (108 k-points, bands at 41 k-points) on 16 vCPUs, summing to 12 min.", "r²SCAN+rVV10+SOC single point with band energies, 2 runs (11 atoms, 32 k-points): 3.8 min (bands at 17 k-points) and 26 min (with a search for the band edges over many further k-points) on 16 vCPUs.", "Together these used 46 vCPU-hours."]}}